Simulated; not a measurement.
{"formula": "Ca4AgAuN", "space_group": "Cmcm", "property": "Bader charges", "method": {"name": "r²SCAN, with Bader's analysis of the density", "program": "our DFT code", "known_error": "In our tests on over 100 crystals, our DFT code's and VASP's mean charges of an element differed by 0.01 e in the median, and by about 0.3 e at most, in perchlorates, where our DFT code's match a calculation with all the electrons."}, "notes": ["A Bader charge is not an oxidation state: in a salt it's usually smaller, and in an alloy it also counts how the atoms share the space.", "Our own script averages the atoms' charges, and gives any maximum of the density on a bond between two like atoms of a non-metal or metalloid to those atoms.", "Electrons between the atoms, as in an electride, count as an atom's unless the density has a maximum there.", "The values leave out spin–orbit coupling."], "values": {"mean_charges_e": {"Ca": 1.37, "Ag": -1.65, "Au": -1.8, "N": -2.02}, "mean_basin_volumes_Å3": {"Ca": 15.1, "Ag": 45.9, "Au": 46.8, "N": 19.1}}, "structure": {"cell": {"a": 6.725, "b": 15.21, "c": 6.735}, "sites": [["Ca", "4c", 0, 0.0866, 0.25], ["Ca", "4c", 0, 0.4097, 0.25], ["Ca", "8d", 0.25, 0.25, 0], ["Ag", "4c", 0, 0.6077, 0.25], ["Au", "4c", 0, 0.8871, 0.25], ["N", "4c", 0, 0.2498, 0.25]], "relaxed_in": "r²SCAN", "starting_structure": "a calculated one from the Alexandria database"}, "ground_state": {"method": "r²SCAN", "program": "our DFT code", "energy_above_hull_meV_per_atom": 58, "magnetic_order": "none"}, "run_times": {"this_property": ["Our DFT code, r²SCAN single point with Bader charges (14 atoms, 288 k-points): 16 s on 16 vCPUs (AMD EPYC)."]}}